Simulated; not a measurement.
{"formula": "SnP2O7", "space_group": "P2_1/c", "property": "Mössbauer parameters", "of": {"nucleus": "119Sn"}, "method": {"name": "r²SCAN", "program": "dft", "known_error": "In our tests its isomer shifts missed 27 measured ones by 0.12 mm/s on average, and its splittings were typically a quarter off, and too large for tin(II)."}, "notes": ["The parameters are for atoms at rest. Velocities are for the γ ray of 23.87 keV. The splitting has the sign of eQVzz, for the excited level's tabulated quadrupole moment Q of −132 mb (Stone, IAEA, INDC(NDS)-0833, 2021).", "The isomer shift is against CaSnO₃ or SnO₂, from the density at the nucleus by a straight line that is fitted to the measured shifts of 27 sites. How well it ranks similar crystals hasn't been tested.", "Spin–orbit coupling is left out, which can move the gradients at and beside Sn. In our tests it moved some heavy elements' by next to nothing, and Bi's in Bi₂Se₃ by over half.", "The remaining notes are on the crystal's structure and ground state.", "The gap in r²SCAN is typically 20 to 30% too narrow, by our tests."], "values": {"sites": {"Sn": {"isomer_shift_mm_per_s": -0.32, "quadrupole_splitting_mm_per_s": 0.05, "Vzz_1e21_V_per_m2": -0.57, "asymmetry": 0.41, "Vzz_axis": "at 76° to its shortest bond (to O)"}}}, "structure": {"cell": {"a": 8.698, "b": 5.074, "c": 13.637, "beta": 114.6}, "sites": [["Sn", "4e", 0.2359, 0.2458, 0.4773], ["P", "4e", 0.1803, 0.742, 0.1196], ["P", "4e", 0.34, 0.7465, 0.3628], ["O", "4e", 0.011, 0.6676, 0.6149], ["O", "4e", 0.1747, 0.0452, 0.586], ["O", "4e", 0.2157, 0.57, 0.8808], ["O", "4e", 0.2538, 0.5848, 0.5598], ["O", "4e", 0.3082, 0.0418, 0.8776], ["O", "4e", 0.3135, 0.7288, 0.7409], ["O", "4e", 0.4797, 0.1645, 0.5752]], "relaxed_in": "r²SCAN", "starting_structure": "a calculated one from the Materials Project"}, "ground_state": {"method": "r²SCAN", "program": "dft", "energy_above_hull_meV_per_atom": 0, "magnetic_order": "none"}, "notes_on_the_results": {"notes": ["By Löwdin's projections, Sn's valence shell holds 0.73 s and 1.35 p electrons, of which the p orbital along the axis of Vzz holds 0.45 electrons, and the two across it 0.45 each on average. These counts move charge from anions to cations, so they compare only between sites with like neighbours, and to about 0.03 electron. In our tests an imbalance of under 0.2 electron followed the gradient poorly. In a few test crystals an s electron was worth about +3.6 mm/s of shift, and a p electron −0.4."]}, "run_times": {"this_property": ["r²SCAN single point with electric field gradients (40 atoms, 80 k-points): 15 s on 16 vCPUs (AMD EPYC).", "r²SCAN single point (40 atoms, 80 k-points): 28 s on 16 vCPUs (AMD EPYC).", "Together these used 11 vCPU-minutes."]}}